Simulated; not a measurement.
{"formula": "Ba2NiPaS5", "space_group": "Cmc2_1", "property": "magnetic ordering temperature, exchange couplings and magnons", "method": {"name": "r²SCAN linear response, with a classical Monte Carlo", "program": "The DFT code and UppASD 6.0.2"}, "notes": ["The spins are turned slightly, with all the electrons free to relax, and the energy is mapped on E = −Σ J e·e over pairs of unit vectors, so a positive J favours parallel spins.", "The Curie–Weiss temperature is much rougher than an ordering temperature, and can have the wrong sign where couplings compete.", "A coupling's neighbours are the number of such pairs that an atom of its first site has, on average.", "With the same couplings, quantum spins S would have mean-field and Curie–Weiss temperatures (S + 1)/S times as large as these classical ones.", "The values leave out spin–orbit coupling.", "The remaining notes are on the crystal's structure and ground state.", "Few compounds of Pa have been made, so a missing competing phase is likelier than usual.", "The ground state's band edges weren't searched for again with spin–orbit coupling, so its gap with that may be too wide. The ground state's two gaps alone don't show whether spin–orbit coupling has inverted the bands.", "Without a U, the gap in r²SCAN+rVV10 of a compound with moments on an open d shell can be several times too narrow.", "With spin–orbit coupling a gap in r²SCAN+rVV10 is usually too narrow, unless the bands are inverted, so it needn't be nearer the real one than the gap without.", "r²SCAN+rVV10 can choose the wrong magnetic order, or give one to a crystal that really has none."], "caution": "Some of these results are doubtful; see the notes after them.", "structure": {"cell": {"a": 4.114, "b": 17.405, "c": 12.774}, "sites": [["Ba", "4a", 0, 0.1153, 0], ["Ba", "4a", 0, 0.1153, 0.3555], ["Ni", "4a", 0, 0.4337, 0.0851], ["Pa", "4a", 0, 0.19, 0.6794], ["S", "4a", 0, 0.0412, 0.6573], ["S", "4a", 0, 0.3061, 0.0407], ["S", "4a", 0, 0.3054, 0.3188], ["S", "4a", 0, 0.3392, 0.678], ["S", "4a", 0, 0.4995, 0.9304]], "relaxed_in": "r²SCAN+rVV10", "starting_structure": "a calculated one from the Alexandria database"}, "values": {"neel_temperature_K": 28, "mean_field_temperature_K": 138, "curie_weiss_temperature_K": -120, "model_keeps_the_order": true, "magnon_bandwidth_meV": 90, "fastest_magnon_speed_km_per_s": 54, "mean_spins_with_what_they_induce_μB": {"Ni": 0.83}, "chief_couplings": [{"pair": "Ni–Ni", "distance_Å": 4.11, "neighbours": 2, "spins": "opposed", "J_meV": -16.4}, {"pair": "Ni–Ni", "distance_Å": 6.79, "neighbours": 2, "spins": "parallel", "J_meV": 0.45}, {"pair": "Ni–Ni", "distance_Å": 8.23, "neighbours": 2, "spins": "parallel", "J_meV": 0.6}, {"pair": "Ni–Ni", "distance_Å": 8.94, "neighbours": 4, "spins": "half opposed", "J_meV": 0.06}]}, "ground_state": {"method": "r²SCAN+rVV10", "program": "dft", "energy_above_hull_meV_per_atom": 48, "magnetic_order": "antiferromagnetic"}, "notes_on_the_results": {"notes": ["In this calculation it is an insulator, with a gap of 0.45 eV. That is judged on a k-mesh, between whose points so narrow a gap may close.", "All of one atom's couplings add up to: Ni +35.6 meV. In such a sum each counts as positive where it favours this order. The model fades them out between 7 and 14 Å, and each sum is of the faded ones, though the chief couplings are given whole. In the model, parallel spins lie 33 meV per spin above this order, with the structure held.", "This order isn't quite stable in the model, but cooling it in UppASD finds nothing that is lower by a thousandth of its energy.", "In one direction its order has next to no stiffness, since its layers or chains are hardly coupled or since couplings cancel, and a lone layer or chain of such spins never quite orders. So the Monte Carlo's figure is only an estimate: the temperature at which the order spreads across the finite sample that was simulated, or across one of its layers. Whether and where the real crystal orders would depend on its anisotropy and on quantum fluctuations, which are left out.", "The magnons are from linear spin-wave theory without anisotropy. The long waves' speed in the slowest direction couldn't be settled.", "The response is on a k-mesh of 45 points, with a smearing of 0.05 eV.", "For Cr, Mn, Fe and Ni, r²SCAN's couplings are usually too strong (judging by Alaei et al., arXiv:2504.15764). Classical spins order too low, which partly hides that in the temperature."]}, "run_times": {"this_property": ["r²SCAN single point (36 atoms, 20 k-points, spin-polarised, light settings): 17 s on 16 vCPUs (AMD EPYC).", "r²SCAN single point with exchange couplings (36 atoms, 45 k-points, spin-polarised): 7.2 min on 16 vCPUs (Intel Xeon).", "UppASD, classical Heisenberg Monte Carlo temperature scan with the model's ground state and spin waves (4 spins and 100 couplings per cell, supercells of some thousands of spins): 88 s on 2 vCPUs (AMD EPYC).", "UppASD, classical Heisenberg Monte Carlo temperature scan with the model's ground state and spin waves, repeated with runs 16 times as long (4 spins and 100 couplings per cell, supercells of some thousands of spins): 7.2 min on 4 vCPUs (AMD EPYC).", "Together these used 2.5 vCPU-hours."]}}